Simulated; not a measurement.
{"formula": "NaLiCo2Cl6", "space_group": "C2/c", "property": "relaxed structure and formation energy", "method": {"name": "r²SCAN+U+rVV10 (U = 2.3 eV on Co)", "program": "dft", "known_error": "On oxides and halides with a U in our tests, it missed measured formation enthalpies by 0.03 eV per atom and volumes by 2% on average. Its competing phases and elements may have used any of our builds. Put on one zero, their energies agreed within 0.13 meV per atom in nine of ten, but about one magnetic run in fifty ended in another state."}, "notes": ["A learned potential took the relaxation's first steps, and DFT finished it. No distortion of lower symmetry was looked for, except any that an order of spins or orbitals brings, so the crystal may be unstable against one.", "The hull is built from a list of measured and predicted phases of these elements, in the same method. Most of those were relaxed by a learned potential and then loosely by DFT, which in a few left the potential's cell as it was.", "The energies of the metals with a U, and of O₂, F₂ and Cl₂, each have a shift that is fitted to measured formation enthalpies.", "A label such as Cl1 counts that element's sites, in the structure's order.", "The formation energy is relative to bcc Na, bcc Li, Co's fitted energy and Cl₂'s fitted energy.", "Our list of phases has no other structure of this formula, so none was compared.", "In our tests on five chlorides and bromides, the gap in r²SCAN with a U was up to 1.5 eV too narrow.", "r²SCAN+U+rVV10 can choose the wrong magnetic order, or give one to a crystal that really has none."], "caution": "Some of these results are doubtful; see the notes after them.", "values": {"formation_energy_eV_per_atom": -1.417, "energy_above_hull_meV_per_atom": 51, "band_gap_eV": 3.36, "gap_is_direct": true, "least_direct_gap_eV": 3.36, "density_g_per_cm3": 2.66, "volume_Å3_per_atom": 22.52, "magnetic_order": "antiferromagnetic", "kind_of_order_is_decided_in_this_method": true, "net_moment_μB_per_formula_unit": 0.0, "dimensions_of_bonding": 3, "is_polar": false, "nearest_neighbours_Å": {"Co–Cl": 2.24, "Li–Cl": 2.47, "Na–Cl": 2.7}, "neighbours": {"Na": "6 Cl (2 at 2.70, 2 at 2.71 and 2 at 2.77 Å) [NaCl₆ octahedron, angles 79 to 96°]", "Li": "6 Cl (2 at 2.47, 2 at 2.60 and 2 at 2.69 Å) [LiCl₆ octahedron, angles 85 to 95°]", "Co": "4 Cl at 2.24 to 2.33 Å [CoCl₄ tetrahedron]", "Cl1": "1 Co at 2.27 Å, 1 Li at 2.60 Å and 2 Na at 2.71 and 2.77 Å", "Cl2": "1 Co at 2.24 Å, 1 Li at 2.47 Å and 1 Na at 2.70 Å", "Cl3": "2 Co at 2.31 and 2.33 Å (111° apart) and 1 Li at 2.69 Å"}, "shortest_distances_of_other_pairs_Å": {"Na–Li": 3.78, "Co–Co": 3.82, "Na–Na": 3.89}, "lowest_mixture_of_other_formulas": [{"formula": "CoCl2", "space_group": "R-3m", "share_of_atoms": 0.6, "formation_energy_eV_per_atom": -1.06, "structure_is_from": "the Materials Project"}, {"formula": "LiCl", "space_group": "Fm-3m", "share_of_atoms": 0.2, "formation_energy_eV_per_atom": -2.07, "structure_is_from": "the Materials Project"}, {"formula": "NaCl", "space_group": "Fm-3m", "share_of_atoms": 0.2, "formation_energy_eV_per_atom": -2.091, "structure_is_from": "the Materials Project"}], "energy_above_that_mixture_meV_per_atom": 51}, "structure": {"cell": {"a": 12.255, "b": 11.476, "c": 6.512, "beta": 100.47}, "sites": [["Na", "4e", 0, 0.093, 0.25], ["Li", "4e", 0, 0.7391, 0.25], ["Co", "8f", 0.1907, 0.4129, 0.2896], ["Cl", "8f", 0.1215, 0.0938, 0.642], ["Cl", "8f", 0.1199, 0.259, 0.0991], ["Cl", "8f", 0.1306, 0.4191, 0.6084]], "relaxed_in": "r²SCAN+U+rVV10 (U = 2.3 eV on Co)", "before_relaxation": {"source": "a calculated one from the Alexandria database", "space_group": "C2/c", "cell": {"a": 12.921, "b": 12.151, "c": 6.935, "beta": 109.3}, "sites": [["Na", "4e", 0, 0.1095, 0.25], ["Li", "4e", 0, 0.7811, 0.25], ["Co", "8f", 0.1958, 0.4194, 0.2232], ["Cl", "8f", 0.1183, 0.0824, 0.6609], ["Cl", "8f", 0.1195, 0.2581, 0.0896], ["Cl", "8f", 0.1373, 0.442, 0.4975]]}}, "notes_on_the_results": {"notes": ["The crystal's relaxation moved far from the starting structure.", "Through its 6 Cl, Na shares edges with 2 Na and 3 Li, and corners with 6 Co. Through its 6 Cl, Li shares edges with 3 Na, and corners with 8 Co. Through its 4 Cl, Co shares corners with 3 Na, 4 Li and 2 Co (Co–Cl–Co 111°).", "Occupations of the d shells' natural orbitals, out of 1 for each spin, with U = 2.3 eV on Co: Co, majority 1.00 × 4, 0.99 and minority 0.99 × 2, 0.12, 0.11, 0.09.", "The electrons with a U may settle in several states, and this is the lowest that a search found in this cell.", "The band gap is direct, at a point near k = (0.82, 0.18, −0.25). The conduction bands are as low at the zone-boundary point k = (1, 0, −0.5), to within 0.01 eV. Here k is in the reciprocal axes of the conventional cell."]}, "run_times": {"relaxation_and_ground_state": ["The learned potential PET-OMat, first guess at the structure, which DFT may not use (20 atoms): 9 s on 4 vCPUs (AMD EPYC).", "r²SCAN+U+rVV10 single point, 22 runs (spin-polarised): from 7 s (20 atoms, 12 k-points, light settings) to 71 s (20 atoms, 90 k-points) on 16 vCPUs (Intel Xeon), summing to 7.4 min.", "r²SCAN+U+rVV10 single point, 2 runs (20 atoms, light settings): 31 s (18 k-points) and 50 s (16 k-points, spin-polarised) on 4 vCPUs (Intel Xeon).", "r²SCAN+U+rVV10 search for the lowest filling of the orbitals, 2 runs (20 atoms, 9 k-points, spin-polarised, light settings): 77 s to 3.9 min each on 4 vCPUs (Intel Xeon).", "r²SCAN+U+rVV10 relaxation, 2 runs (20 atoms, 24 k-points, spin-polarised): 15 s (2 steps) and 42 s (8 steps) on 16 vCPUs (Intel Xeon).", "r²SCAN+U+rVV10 single point with band energies, 3 runs (20 atoms, 90 k-points, spin-polarised): from 57 s (bands at 92 k-points) to 83 s (bands at 138 k-points) on 16 vCPUs (Intel Xeon), summing to 3.6 min.", "Together these used 3.6 vCPU-hours."]}}